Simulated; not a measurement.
{"formula": "ScAlO3", "space_group": "Pnma", "property": "the elastic constants, and the bulk, shear and Young's moduli", "method": {"name": "small strains, starting from the crystal as relaxed in LAK", "program": "VASP 6.6.1", "run_in": "LAK", "as_run": ["VASP strained the relaxed crystal, in LAK."], "in_general": "The cell is strained slightly along each independent direction, its atoms are relaxed, and the elastic constants are read from the stresses, in the ground state's own method and magnetic order. The moduli are Hill's means for a dense polycrystal at 0 K. They say how a perfect crystal gives at first, and nothing of when it yields or breaks. Our DFT code, VASP or ABINIT gives the forces and stresses, and our own scripts fit the constants to them. Outside our DFT code they also relax the atoms, and they correct VASP's stress for its cutoff."}, "notes": ["VASP strained the relaxed crystal, in LAK."], "values": {"bulk_modulus_in_GPa": 227, "shear_modulus_in_GPa": 132, "Young's_modulus_in_GPa": 332}, "structure": {"cell": {"a": 5.246, "b": 7.249, "c": 4.955}, "sites": [["Sc", "4c", 0.0689, 0.25, 0.4789], ["Al", "4a", 0, 0, 0], ["O", "4c", 0.4557, 0.25, 0.6201], ["O", "8d", 0.195, 0.5613, 0.6919]], "relaxed_in": "LAK", "starting_structure": "a measured one from the Crystallography Open Database"}, "notes_on_the_results": {"notes": ["Elastic constants in GPa (atoms relaxed under strains of about 1%, x along a and y in the plane of a and b): C₁₁ = 459, C₁₂ = 157, C₁₃ = 135, C₂₂ = 323, C₂₃ = 140, C₃₃ = 415, C₄₄ = 130, C₅₅ = 120, C₆₆ = 167.", "A polycrystal, by Hill's mean: bulk modulus 227 GPa, shear modulus 132 GPa, Young's modulus 332 GPa, Poisson's ratio 0.26."]}, "run_times": {"this_calculation": ["The learned potential PET-OMat, finite-difference Hessian to precondition DFT's relaxation, 7 runs (20 atoms): 9 to 12 s each on 4 vCPUs (AMD EPYC), summing to 71 s.", "VASP, LAK relaxation in a fixed cell for the elastic constants, 7 runs (20 atoms, 96 k-points): from 4.2 min (2 steps) to 7.6 min (3 steps) on 16 vCPUs, summing to 41 min.", "Together these used 11 vCPU-hours."]}}